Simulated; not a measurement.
{"material": "amorphous La₅₀Hf₄₀Bi₁₀ oxide", "nominal_atomic_percent": {"Bi": 3.7, "Hf": 14.81, "La": 18.52, "O": 62.96}, "how_its_cells_were_made": "The learned potential PET-MAD-S 1.6 cooled 6 melts of about 99 atoms (starting temperature 4400 to 4500 K) at 97 to 99 K/ps, with its pressure corrected to DFT's, to 45% of their starting temperature, and then to 300 K in a few ps. VASP, in r²SCAN+rVV10 without spin, then relaxed each glass's atoms and volume at 0 K. Springs kept the hot anions from pairing. So fast a quench leaves more disorder than a real glass has, and the composition may really crystallise or unmix.", "cell": "Number 1 of 6. One cell's values scatter about the glass's.", "atoms_in_the_cell": {"Bi": 4, "Hf": 15, "La": 18, "O": 63}, "structure": {"method": "A learned potential's quench, last relaxed in r²SCAN+rVV10 by our DFT code.", "cubic_cell_side_angstrom": 11.339, "positions_angstrom": {"Bi": [[8.36, 7.68, 1.73], [0.56, 5.36, 6.92], [7.79, 4.93, 6.17], [5.3, 10.47, 7.8]], "Hf": [[10.65, 5.69, 3.17], [2.23, 9.15, 7.55], [8.23, 7.84, 8.45], [5.25, 8.1, 11.07], [5.13, 2.6, 10.94], [5.74, 2.5, 7.62], [4.37, 4.68, 5.28], [1.59, 3.65, 4.04], [8.33, 11.15, 6.68], [10.83, 5.79, 10.75], [8.6, 10.51, 3.3], [3.73, 1.97, 2.19], [10.96, 8.7, 5.84], [1.97, 8.36, 0.04], [6.54, 1.67, 4.65]], "La": [[4.31, 6.27, 8.32], [9.19, 2.38, 8.95], [7.19, 5.15, 10.31], [0.62, 10.19, 2.62], [0.51, 2.56, 0.45], [8.6, 2.37, 1.27], [3.25, 0.12, 4.88], [2.43, 3.38, 9.05], [10.9, 10.27, 9.81], [0.71, 0.93, 7.14], [3.13, 11.31, 10.55], [2.4, 7.32, 4.24], [6.48, 5.04, 2.65], [9.99, 2.34, 4.44], [7.35, 11.03, 10.73], [5.32, 10.22, 2.32], [6.0, 8.05, 5.39], [3.18, 5.28, 1.14]], "O": [[9.57, 0.84, 10.78], [7.66, 2.83, 3.42], [7.02, 6.51, 7.29], [0.33, 3.24, 7.69], [7.27, 8.79, 3.32], [5.17, 1.21, 6.19], [2.19, 9.35, 9.48], [7.12, 0.73, 8.2], [8.27, 1.75, 5.98], [1.13, 1.14, 9.5], [4.07, 5.56, 3.39], [2.08, 5.54, 8.4], [4.31, 9.33, 4.34], [4.93, 0.83, 0.69], [9.64, 7.79, 7.02], [0.29, 9.85, 7.5], [9.15, 6.36, 9.59], [3.84, 9.38, 0.6], [10.05, 3.77, 10.61], [1.23, 4.66, 11.02], [11.14, 7.37, 4.29], [5.1, 1.0, 3.42], [6.38, 7.36, 9.57], [2.8, 11.06, 7.22], [10.07, 0.56, 2.92], [4.95, 3.5, 1.47], [7.22, 11.09, 4.81], [5.69, 6.52, 0.91], [8.66, 6.18, 3.34], [4.21, 8.57, 7.51], [9.88, 0.43, 7.81], [4.55, 1.74, 9.11], [8.72, 9.41, 9.62], [5.28, 10.08, 9.83], [6.68, 9.16, 0.65], [2.07, 3.13, 2.13], [6.15, 3.46, 5.68], [11.0, 4.41, 4.8], [7.09, 2.39, 10.62], [2.63, 0.3, 2.54], [10.39, 6.24, 1.22], [3.43, 7.05, 10.72], [1.81, 8.05, 1.99], [2.21, 4.84, 5.57], [7.54, 0.12, 1.91], [9.74, 9.22, 2.21], [1.37, 7.63, 6.51], [4.27, 3.94, 7.34], [2.98, 2.34, 11.3], [7.31, 3.77, 8.1], [3.57, 2.95, 4.21], [4.15, 6.54, 5.97], [7.86, 4.52, 0.95], [4.75, 4.41, 10.11], [1.35, 5.46, 2.96], [0.99, 1.85, 4.88], [0.33, 7.61, 10.49], [6.31, 5.75, 4.87], [1.34, 9.8, 4.86], [1.09, 10.28, 0.33], [7.24, 9.39, 7.18], [10.56, 3.48, 2.39], [9.68, 10.25, 5.27]]}}, "density": {"method": "The volume that VASP's r²SCAN+rVV10 gave after the learned potential's quench.", "known_error": "It was 4% from the measured density (root mean square) in 45 oxide glasses and dense films.", "g_per_cm3": 8.0}, "thermal_conductivity": {"method": "Calculated by the harmonic theory of Allen and Feldman, in r²SCAN+rVV10 without spin, by our plane-wave PAW DFT code. That relaxed the cell's atoms again at its volume, to 0.003 eV/Å, and found its force constants by perturbation theory, at 500 eV and Γ. They were interpolated to 4×4×4 wavevectors, with the long-ranged forces of the Born charges. A mode's diffusivity sums its couplings to the others by the heat flux, and we gave that sum's delta function a Gaussian's standard deviation of 0.9 meV, which is four spacings of the lower half of the modes. The modes have Bose–Einstein statistics, and the structure is frozen at every temperature. Anharmonicity, the long free paths of sound waves, any electrons' heat and a film's interfaces are left out.", "known_error": "It usually reads low, and it failed its check on films. For about 55 bulk oxide glasses at room temperature, it gave a median 0.8 of the measured value, and 0.65 to 1.1 for eight in ten. About a quarter of those were measured as diffusivities, which we multiplied by our own heat capacities. For 19 oxide and nitride films the median was 0.8 too, but that range was 0.5 to 1.6, and it predicted the changes between one laboratory's films no better than assuming none. In–Zn and In–Ga–Zn oxides read 0.45 to 0.75, and no oxide of Hf or Zr could be checked. Other temperatures are nearly unchecked, and the cold values can be much lower still, as Si₃N₄'s was at 100 K.", "at_300_k_w_per_m_k": 0.769, "along_x_y_and_z_at_300_k_w_per_m_k": [0.764, 0.772, 0.769], "by_temperature_w_per_m_k": {"100 K": 0.407, "150 K": 0.552, "200 K": 0.654, "250 K": 0.722, "300 K": 0.769, "400 K": 0.824, "500 K": 0.853, "600 K": 0.87}}, "dielectric_response": {"method": "Perturbation theory in r²SCAN+rVV10 by our DFT code, on a shifted 2×2×2 mesh, with the ions' part from the harmonic modes at Γ. One soft mode can dominate that part in a cell.", "known_error": "These weren't themselves checked against measurements. In 356 oxide cells both constants were a median 2% above those of a method in VASP, whose static constant erred by about 25% against measured oxides. That one was 1.6 to 1.8 times too high for five of nine films with much La or Zr, and only 0.4 to 0.6 of the four highest measured constants, those of Nb₂O₅, SrTa₂O₆, LaLuO₃ and a bismuth borate.", "electronic_dielectric_constant": 4.57, "static_dielectric_constant": 25.5, "mean_born_charges_e": {"Bi": 3.96, "Hf": 4.96, "La": 4.22, "O": -2.64}}, "run_times": ["r²SCAN+rVV10 relaxation, perturbation theory with a field and Allen–Feldman sums in our DFT code (100 atoms): 959 s on 16 vCPUs (AMD EPYC)."]}